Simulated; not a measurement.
{"formula": "La2MgSb2", "space_group": "P4/mbm", "property": "relaxed structure and formation energy", "method": {"name": "r²SCAN+rVV10", "program": "dft"}, "notes": ["A learned potential took the relaxation's first steps, and DFT finished it. No distortion of lower symmetry was looked for, except any that an order of spins or orbitals brings, so the crystal may be unstable against one.", "The values with spin–orbit coupling rest on a further run, with no atom moved. All the others leave it out.", "The hull is built from a list of measured and predicted phases of these elements, in the same method. Most of those were relaxed by a learned potential and then loosely by DFT, which in a few left the potential's cell as it was.", "The states at the Fermi level are averaged over about 0.1 eV.", "The formation energy is relative to double hcp La, hcp Mg and rhombohedral Sb.", "Our list of phases has no other structure of this formula, so none was compared."], "values": {"formation_energy_eV_per_atom": -1.105, "energy_above_hull_meV_per_atom": 110, "cohesive_energy_eV_per_atom": 4.28, "band_gap_eV": 0.0, "states_at_fermi_level_per_eV_per_atom": 0.14, "unenhanced_sommerfeld_coefficient_mJ_per_K2_per_mol_of_atoms": 0.32, "density_g_per_cm3": 6.0, "volume_Å3_per_atom": 30.19, "magnetic_order": "none", "formation_energy_with_spin_orbit_eV_per_atom": -1.108, "band_gap_with_spin_orbit_eV": 0.0, "states_at_fermi_level_with_spin_orbit_per_eV_per_atom": 0.13, "dimensions_of_bonding": 3, "is_polar": false, "nearest_neighbours_Å": {"La–Sb": 3.14, "Mg–Sb": 3.14}, "neighbours": {"La": "6 Sb (2 at 3.14 and 4 at 3.37 Å), 1 La at 3.58 Å and 4 Mg at 3.84 Å", "Mg": "4 Sb at 3.14 Å and 8 La at 3.84 Å", "Sb": "2 Mg at 3.14 Å and 6 La (2 at 3.14 and 4 at 3.37 Å)"}, "shortest_distances_of_other_pairs_Å": {"Sb–Sb": 3.67}, "lowest_mixture_of_other_formulas": [{"formula": "LaSb", "space_group": "Fm-3m", "share_of_atoms": 0.8, "formation_energy_eV_per_atom": -1.52, "structure_is_from": "the Materials Project"}, {"formula": "Mg", "share_of_atoms": 0.2}], "energy_above_that_mixture_meV_per_atom": 110}, "structure": {"cell": {"a": 8.304, "c": 4.378}, "sites": [["La", "4g", 0.1523, 0.6523, 0], ["Mg", "2b", 0, 0, 0.5], ["Sb", "4h", 0.344, 0.844, 0.5]], "relaxed_in": "r²SCAN+rVV10", "before_relaxation": {"source": "a calculated one from the Alexandria database", "space_group": "P4/mbm", "cell": {"a": 8.344, "c": 4.388}, "sites": [["La", "4g", 0.1535, 0.6535, 0], ["Mg", "2b", 0, 0, 0.5], ["Sb", "4h", 0.3457, 0.8457, 0.5]]}}, "notes_on_the_results": {"notes": ["No lower state came from starting with parallel spins.", "It has no gap, as the valence and conduction bands overlap, by at least 0.27 eV.", "With spin–orbit coupling it has no gap, as the valence and conduction bands overlap by at least 0.23 eV. Without it there is none, as they overlap by at least 0.27 eV. The two overlaps come from different k-points, so a change in them needn't all be the coupling's."], "on_the_method": {"known_error": "On compounds with a large volume per atom in our tests, it missed measured formation enthalpies by 0.06 eV per atom and volumes by 1.7% on average. Its competing phases and elements may have used any of our builds. Put on one zero, their energies agreed within 0.13 meV per atom in nine of ten, but about one magnetic run in fifty ended in another state."}}, "run_times": {"relaxation_and_ground_state": ["The learned potential PET-MAD, first guess at the structure, which DFT may not use (10 atoms): 10 s on 4 vCPUs (AMD EPYC).", "r²SCAN+rVV10 single point, 5 runs (10 atoms): from 14 s (108 k-points, light settings) to 28 s (300 k-points) on 4 vCPUs (Intel Xeon), summing to 1.9 min.", "r²SCAN+rVV10 relaxation (10 atoms, 160 k-points, 5 steps): 9 s on 16 vCPUs (Intel Xeon).", "r²SCAN+rVV10 single point with band energies, 3 runs (10 atoms, 160 k-points): from 10 s (bands at 29 k-points) to 33 s (bands at 268 k-points) on 16 vCPUs (Intel Xeon), summing to 65 s.", "r²SCAN+rVV10 single point with band energies (10 atoms, 160 k-points, bands at 24 k-points): 41 s on 4 vCPUs (Intel Xeon).", "r²SCAN+rVV10 single point with density of states (10 atoms, 64 k-points, 512-point k-mesh for the density of states): 13 s on 16 vCPUs (Intel Xeon).", "r²SCAN+rVV10+SOC single point with density of states (10 atoms, 64 k-points, 512-point k-mesh for the density of states): 3.0 min on 16 vCPUs (Intel Xeon).", "r²SCAN+rVV10+SOC single point with band energies (10 atoms, 64 k-points, bands at 13 k-points): 24 s on 16 vCPUs (Intel Xeon).", "Together these used 88 vCPU-minutes."]}}